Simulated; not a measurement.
{"formula": "ScAlO3", "space_group": "Pnma", "property": "surface energy and band edges", "of": {"face": "(1 0 0)", "termination": "2 O, with Sc at 0.65 Å beneath it as cut"}, "method": {"name": "r²SCAN on a slab, with HSE06 for the band edges that are marked so", "program": "dft", "known_error": "In our tests on ten faces, ionisation energies were on average 0.4 eV off in HSE06 and 0.8 in r²SCAN, and up to 1.1 and 1.7 too low (MgO), and seven faces' affinities 0.3 and 0.4 eV off on average, and up to 0.9 and 1.2; the surface energy is untested."}, "notes": ["The band edges are the crystal's own, and leave out the face's states in the gap.", "The cut breaks 16.9 Sc–O (2.13 to 2.31 Å) and 11.3 Al–O (1.91 Å) bonds per nm², for the two new faces together.", "The slab is bare and stoichiometric. A learned potential (PET-OMat) chose its cut and starting positions, from which r²SCAN relaxed it, with its middle held. A reconstruction may have been missed.", "The remaining notes are on the crystal's structure and ground state.", "The gap in r²SCAN is typically 20 to 30% too narrow, by our tests."], "values": {"surface_energy_J_per_m2": 1.84, "ionisation_energy_eV": 7.05, "electron_affinity_eV": 1.86, "ionisation_energy_hse06_eV": 7.78, "electron_affinity_hse06_eV": 1.21, "gap_at_face_eV": 3.82, "filled_surface_states_above_valence_top_eV": 0.3, "empty_surface_states_below_conduction_bottom_eV": 1.07, "tensile_surface_stress_averaged_over_directions_N_per_m": 1.7, "outer_atoms_move_out_from_slab_middle_A": {"O": -0.17}}, "structure": {"cell": {"a": 5.223, "b": 7.211, "c": 4.928}, "sites": [["Sc", "4c", 0.0695, 0.25, 0.4783], ["Al", "4a", 0, 0, 0], ["O", "4c", 0.4555, 0.25, 0.6208], ["O", "8d", 0.1948, 0.5617, 0.6916]], "relaxed_in": "r²SCAN", "starting_structure": "a measured one from the Crystallography Open Database", "slab": {"atoms": 60, "thickness_A": 15.7, "surface_cell": {"a": 4.93, "b": 7.21, "gamma": 90.0}}}, "ground_state": {"method": "r²SCAN", "program": "dft", "energy_above_hull_meV_per_atom": 14, "magnetic_order": "none"}, "run_times": {"this_property": ["The learned potential PET-OMat, screening and relaxations of candidate slabs, 4 runs: from 67 s (at most 128 atoms, 1 face) to 8.6 min (at most 128 atoms, 14 faces) on 16 vCPUs, summing to 16 min.", "r²SCAN relaxation in a fixed cell, 8 runs (cell with vacuum): from 58 s (40 atoms, 12 k-points, 4 steps) to 9.5 min (100 atoms, 12 k-points, 10 steps) on 16 vCPUs, summing to 32 min.", "r²SCAN single point, 8 runs (cell with vacuum): from 22 s (100 atoms, 4 k-points) to 2.0 min (100 atoms, 6 k-points) on 16 vCPUs, summing to 7.8 min.", "r²SCAN single point, 7 runs: from 4 s (20 atoms, 75 k-points) to 34 s (60 atoms, 6 k-points, cell with vacuum) on 4 vCPUs (AMD EPYC), summing to 2.0 min.", "r²SCAN single point with band energies, 4 runs (cell with vacuum): from 56 s (60 atoms, 15 k-points, bands at 22 k-points) to 4.8 min (100 atoms, 12 k-points, bands at 22 k-points) on 16 vCPUs, summing to 12 min.", "r²SCAN single point with band energies, 2 runs (20 atoms, bands at 1 k-point): 5 s (36 k-points) and 5 s (54 k-points) on 4 vCPUs (AMD EPYC).", "HSE06 single point with band energies (20 atoms, 36 k-points, bands at 4 k-points): 62 s on 16 vCPUs (Intel Xeon).", "HSE06 single point (100 atoms, 4 k-points, cell with vacuum): 14 min on 32 vCPUs (AMD EPYC).", "HSE06 single point, 3 runs (6 k-points, cell with vacuum): from 2.8 min (40 atoms) to 6.3 min (60 atoms) on 16 vCPUs, summing to 12 min.", "Together these used 30 vCPU-hours.", "These runs were for 4 cuts of its faces together."]}}